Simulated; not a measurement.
{"molecule": "FeBr2", "what": "How iron dibromide ionises, takes up an electron and breaks into ions, in the gas", "formula": "Br2Fe", "about": "Each species is calculated as one molecule in vacuum, in its lowest form found. Molecules are chosen to fill series, and some have never been made.", "series": ["The ions of MBr2, in the gas", "The ions of FeX2, in the gas", "The ions of FeBrₙ, in the gas", "The ions of FeBr2(CO)ₙ, in the gas", "Ions by the loss of Br from MBr2, in the gas", "Ions by the loss of X from FeX2, in the gas", "Ions by the loss of Br from FeBrₙ, in the gas", "Ions by the loss of Br from FeBr2(CO)ₙ, in the gas"], "method": {"program": "PySCF 2.15.1, with density fitting. Our own code converges most of its orbitals, by direct minimisation, moves the atoms, and does some of its sums in a faster order.", "structures": "Relaxed in ωB97X-D3(BJ) and def2-TZVP (def2-SVP on C and H past 12 atoms), with core potentials beyond Kr, and with diffuse s and p functions for an anion. Differences of its forces gave the harmonic vibrations. Hirshfeld's charges and spins rest on spherical, spin-restricted Hartree–Fock atoms in their ground configurations, with fractional fillings.", "search": "A neutral's shapes, conformers and spins were searched with the learned potential OrbMol-v2, and then with DFT. Each ion was relaxed in its likely spins, first in def2-SVP, from the neutral's structure, from forms that the potential proposed and, with up to 8 atoms, from stretched and bent ones. It's the lowest form that any start reached, even if its bonds changed. Other isomers weren't searched for, and may lie lower.", "energies": "Differences of single points on those structures, with all electrons and scalar relativity (X2C), in x2c-TZVPPall with diffuse s, p and d functions (on H, x2c-TZVPall with a diffuse s). Each electronic state is the lowest found in ωB97X-D3(BJ), and the other methods start from it. Open shells are unrestricted, and so is a singlet where that was found to lower it. The main method is ωB97M-V, whose VV10 term is added after convergence, and B2GP-PLYP is a double hybrid. Each species has the spin that is lowest in ωB97M-V, unless all three other functionals put another lower. PBE0, and r²SCAN more so, tend to spread a hole or an extra electron too widely, which makes such ions too stable. An anion counts only if it holds its electron, in ωB97M-V and at its own structure, since the energy of one that doesn't depends on the basis.", "CCSD(T)": "On BHandHLYP's determinant of the same state, in x2c-QZVPPall with diffuse s to f functions (on H, x2c-TZVPPall with diffuse s and p). The empty orbitals are cut to the natural ones with fillings over about 10⁻⁴, and MP2 adds the rest. The valence is correlated, with the outer core of groups 1 to 12 and the filled d shell of groups 13 and 14. It isn't extrapolated to a complete basis.", "shared_terms": "Every method's value includes the same spin–orbit shift, from two-component X2C with Boettger's screening, in a split-valence basis, with 30% exact and 70% non-collinear Slater exchange, whose spin part is scaled where a transition metal's spin would otherwise change. In tests that scaling itself lowered a state by up to 0.14 eV (2% of an ionisation energy), and which states had it isn't recorded. The shift can also miss much of a degenerate level's lowering, which matters most in small radicals of heavy metals. Adiabatic values and thresholds are for 0 K, with the same unscaled zero-point energies. Vertical ones have none. An affinity is positive where the anion lies below the neutral.", "neutrals_whose_search_was_refined_in_PBE0-D3(BJ)_in_dft": ["FeBr2", "FeBr"]}, "checks_against_measurements": ["On 24 measured vertical ionisation energies of transition metals' compounds (d⁰ and d¹⁰ halides and oxides, metallocenes and two carbonyls), ωB97M-V is off by a mean of 0.22 eV (2.3%), which passes the limit of 5% that was set beforehand, as do its trends. It had no case like this one, so this counts as unchecked.", "On 23 measured adiabatic ionisation energies of transition metals' compounds (small oxides, carbonyls, Cp compounds and three monofluorides), ωB97M-V is off by a mean of 0.22 eV (2.9%), which passes the limit of 5% that was set beforehand, as do its trends. It had no case like this one, so this counts as unchecked.", "On 36 measured adiabatic electron affinities of transition metals' compounds (mostly oxides and carbonyls, with only two halides), ωB97M-V is off by a mean of 0.20 eV (9.8%), which passes the limit of 12% that was set beforehand, as do its trends. It had no case like this one, so this counts as unchecked.", "On 14 measured vertical detachment energies (two thirds of them of metal halides' closed-shell anions), ωB97M-V is off by a mean of 0.13 eV (2.7%), but that is too few to judge. It gave no value for 1 more. Its mean signed error is -2.0%, and its largest is 0.22 eV. Its differences between related molecules are 17% off, and 5 of the 5 that are clearly not zero have the right sign. The other methods' mean errors are PBE0-D3(BJ) 11.1% on 14, r²SCAN-D4 15.0% on 14, B2GP-PLYP-D3(BJ) 5.4% on 14, CCSD(T) 1.2% on 14.", "On 16 measured thresholds of dissociative ionisation (of halomethanes, three hydrides and three carbonyls), ωB97M-V is off by a mean of 0.25 eV (2.1%), which passes the limit of 3% that was set beforehand, as do its trends. It had no case like this one, so this counts as unchecked.", "Vertical affinities and the other thresholds have no check of their own."], "check_of_the_search": "120 of these molecules, of up to 25 atoms, were drawn at random and calculated again from other starts, with twice the search. Of 63 main-group ones, 59 kept their ionisation energies and adiabatic affinity within 0.05 eV (about 0.5% of an ionisation energy), and in 1 a value changed by over 0.2 eV or only one search found the ion. Of 57 with a transition metal, 54 kept their ionisation energies and adiabatic affinity within 0.05 eV (about 0.5% of an ionisation energy), and in none a value changed by over 0.2 eV or only one search found the ion.", "check_in_a_second_code": "Psi4 1.11 repeated ωB97M-V's single points for 56 small molecules drawn at random, from its own first guess and with no search for the electronic state. Of 99 adiabatic ionisation energies and affinities, 88 agree within 0.02 eV (about 0.2% of an ionisation energy, or 1% of an affinity), and 9 differ by over 0.1 eV. In 8 of those Psi4's total energies are the higher, as they would be if it stopped in a higher state. The median difference is 0.3 meV. ", "doubts": ["Some of these results are doubtful; see the notes after them."], "ionisation": {"vertical_ionisation_energy": {"eV": {"ωB97M-V": 10.2, "PBE0-D3(BJ)": 9.76, "r²SCAN-D4": 9.32, "B2GP-PLYP-D3(BJ)": 9.99, "CCSD(T)": 9.87}, "agreement": "They agree on its sign, and span 0.88 eV (9% of ωB97M-V's).", "of_which_eV": {"spin–orbit": -0.01}}, "adiabatic_ionisation_energy": {"eV": {"ωB97M-V": 10.03, "PBE0-D3(BJ)": 9.67, "r²SCAN-D4": 9.2, "B2GP-PLYP-D3(BJ)": 9.84, "CCSD(T)": 9.73}, "agreement": "They agree on its sign, and span 0.83 eV (8% of ωB97M-V's).", "of_which_eV": {"zero-point": 0.0, "spin–orbit": -0.01}}, "the_ion's_relaxation_from_the_neutral's_structure_in_ωB97M-V_eV": -0.17, "the_orbital_that_is_emptied_in_ωB97M-V": {"percent_on": {"Fe 3d": 100}, "rms_radius_Å": 0.7, "without_that_electron_it_is_a": "sextet"}}, "attachment": {"vertical_electron_affinity": {"eV": {"ωB97M-V": 2.25, "PBE0-D3(BJ)": 2.02, "r²SCAN-D4": 2.18, "B2GP-PLYP-D3(BJ)": 2.12, "CCSD(T)": 2.09}, "agreement": "They agree on its sign, and span 0.23 eV (10% of ωB97M-V's).", "of_which_eV": {"spin–orbit": 0.0}}, "adiabatic_electron_affinity": {"eV": {"ωB97M-V": 2.27, "PBE0-D3(BJ)": 2.04, "r²SCAN-D4": 2.18, "B2GP-PLYP-D3(BJ)": 2.12, "CCSD(T)": 2.1}, "agreement": "They agree on its sign, and span 0.23 eV (10% of ωB97M-V's).", "of_which_eV": {"zero-point": 0.01, "spin–orbit": 0.0}}, "anion's_vertical_detachment_energy": {"eV": {"ωB97M-V": 2.32, "PBE0-D3(BJ)": 2.09, "r²SCAN-D4": 2.26, "B2GP-PLYP-D3(BJ)": 2.15, "CCSD(T)": 2.14}, "agreement": "They agree on its sign, and span 0.23 eV (10% of ωB97M-V's).", "of_which_eV": {"spin–orbit": 0.0}}, "the_ion's_relaxation_from_the_neutral's_structure_in_ωB97M-V_eV": -0.02, "the_extra_electron's_orbital_in_the_relaxed_anion_in_ωB97M-V": {"percent_on": {"Fe 3d": 64, "Fe 4s": 34}, "rms_radius_Å": 1.4, "without_that_electron_it_is_a": "quintet"}}, "breaking": {"a_threshold_is": "The least energy that an electron has to bring, for two parts at rest in their lowest forms. An ion can appear later than that, since no barrier or rate of breaking is calculated, and attachment happens only at the molecule's resonances, which aren't calculated either. A negative threshold means that the step gives out energy. To break a bond into neutrals or an ion pair, an electron usually has to excite the molecule first, which can take several eV more than the energy given. Only the breaks that are listed were calculated, and another, such as one within a ligand or the loss of H2 or HX, may need less.", "breaks": [{"parts": [{"species": "FeBr", "name": "iron monobromide", "spins": {"FeBr": "sextet", "FeBr⁺": "quintet", "FeBr⁻": "quintet"}, "in_ωB97M-V_eV": {"adiabatic ionisation energy": 7.71, "adiabatic electron affinity": 1.82}}, {"species": "Br", "name": "bromine atom", "spins": {"Br": "doublet", "Br⁺": "triplet", "Br⁻": "singlet"}, "in_ωB97M-V_eV": {"adiabatic ionisation energy": 11.71, "adiabatic electron affinity": 3.23}}], "thresholds": [{"bond dissociation energy at 0 K": "FeBr2 → FeBr + Br", "eV": {"ωB97M-V": 4.12, "PBE0-D3(BJ)": 4.05, "r²SCAN-D4": 4.15, "B2GP-PLYP-D3(BJ)": 4.02, "CCSD(T)": 4.07}, "agreement": "They agree on its sign, and span 0.13 eV (3% of ωB97M-V's).", "of_which_eV": {"zero-point": -0.03, "spin–orbit": -0.15}}, {"dissociative ionisation": "e⁻ + FeBr2 → FeBr⁺ + Br + 2 e⁻", "eV": {"ωB97M-V": 11.83, "PBE0-D3(BJ)": 11.88, "r²SCAN-D4": 11.98, "B2GP-PLYP-D3(BJ)": 11.89, "CCSD(T)": 11.96}, "agreement": "They agree on its sign, and span 0.15 eV (1% of ωB97M-V's).", "of_which_eV": {"zero-point": -0.02, "spin–orbit": -0.16}, "dissociation_energy_of_FeBr2⁺_into_these_in_ωB97M-V_eV": 1.8}, {"dissociative ionisation": "e⁻ + FeBr2 → FeBr + Br⁺ + 2 e⁻", "eV": {"ωB97M-V": 15.83, "PBE0-D3(BJ)": 15.8, "r²SCAN-D4": 15.96, "B2GP-PLYP-D3(BJ)": 15.7, "CCSD(T)": 15.74}, "agreement": "They agree on its sign, and span 0.26 eV (2% of ωB97M-V's).", "of_which_eV": {"zero-point": -0.03, "spin–orbit": -0.2}, "dissociation_energy_of_FeBr2⁺_into_these_in_ωB97M-V_eV": 5.8}, {"dissociative attachment": "e⁻ + FeBr2 → FeBr⁻ + Br", "eV": {"ωB97M-V": 2.3, "PBE0-D3(BJ)": 2.47, "r²SCAN-D4": 2.42, "B2GP-PLYP-D3(BJ)": 2.47, "CCSD(T)": 2.36}, "agreement": "They agree on its sign, and span 0.17 eV (7% of ωB97M-V's).", "of_which_eV": {"zero-point": -0.03, "spin–orbit": -0.15}, "dissociation_energy_of_FeBr2⁻_into_these_in_ωB97M-V_eV": 4.57}, {"dissociative attachment": "e⁻ + FeBr2 → FeBr + Br⁻", "eV": {"ωB97M-V": 0.89, "PBE0-D3(BJ)": 0.79, "r²SCAN-D4": 0.82, "B2GP-PLYP-D3(BJ)": 0.79, "CCSD(T)": 0.81}, "agreement": "They agree on its sign, and span 0.10 eV (11% of ωB97M-V's).", "of_which_eV": {"zero-point": -0.03, "spin–orbit": 0.01}, "dissociation_energy_of_FeBr2⁻_into_these_in_ωB97M-V_eV": 3.17}, {"ion pair": "e⁻ + FeBr2 → FeBr⁺ + Br⁻ + e⁻", "eV": {"ωB97M-V": 8.6, "PBE0-D3(BJ)": 8.62, "r²SCAN-D4": 8.65, "B2GP-PLYP-D3(BJ)": 8.66, "CCSD(T)": 8.7}, "agreement": "They agree on its sign, and span 0.10 eV (1% of ωB97M-V's).", "of_which_eV": {"zero-point": -0.02, "spin–orbit": 0.0}}]}], "notes": ["In ωB97M-V the lowest dissociative ionisation here is e⁻ + FeBr2 → FeBr⁺ + Br + 2 e⁻, at 11.83 eV. It's the lowest in the other methods too.", "In ωB97M-V the lowest dissociative attachment here is e⁻ + FeBr2 → FeBr + Br⁻, at 0.89 eV. It's the lowest in the other methods too."]}, "structures": [{"species": "FeBr2", "spin": "quintet", "⟨S²⟩_in_ωB97M-V": 6.01, "in_ωB97X-D3(BJ)": {"parts": [{"part": "Fe", "count": 1, "Hirshfeld_charge_e": 0.46, "Hirshfeld_spin": 3.72}, {"part": "Br", "count": 2, "distances_Å": {"Fe–Br": 2.279}, "Hirshfeld_charge_e": -0.23, "Hirshfeld_spin": 0.14}], "angles_degrees": {"Br–Fe–Br": [180]}, "zero_point_energy_eV": 0.047, "harmonic_wavenumbers_cm⁻¹": "65 65 218 409", "atoms_Å": "Fe 0.000 0.000 0.000; Br 2.132 -0.194 0.783; Br -2.132 0.194 -0.783"}}, {"species": "FeBr2⁺", "spin": "sextet", "⟨S²⟩_in_ωB97M-V": 8.77, "spins_relaxed": ["doublet", "quartet", "sextet"], "electronic_energies_of_other_low_spins_over_this_one_eV": {"quartet": {"ωB97M-V": 0.5, "PBE0-D3(BJ)": 0.72, "r²SCAN-D4": 1.09, "B2GP-PLYP-D3(BJ)": 0.72, "note": "This is a mixture of spins (⟨S²⟩ is 4.54 in ωB97M-V), so the pure quartet's gap may differ much."}}, "starts_relaxed": {"by the learned potential": 36, "by DFT": 13}, "in_ωB97X-D3(BJ)": {"parts": [{"part": "Fe", "count": 1, "Hirshfeld_charge_e": 0.74, "Hirshfeld_spin": 4.02}, {"part": "Br", "count": 2, "distances_Å": {"Fe–Br": 2.187}, "Hirshfeld_charge_e": 0.13, "Hirshfeld_spin": 0.49}], "angles_degrees": {"Br–Fe–Br": [140]}, "zero_point_energy_eV": 0.051, "harmonic_wavenumbers_cm⁻¹": "52 299 466", "atoms_Å": "Fe 0.000 0.000 0.000; Br 1.703 0.166 1.362; Br -2.125 0.510 -0.085"}}, {"species": "FeBr2⁻", "spin": "quartet", "⟨S²⟩_in_ωB97M-V": 3.82, "spins_relaxed": ["doublet", "quartet", "sextet"], "starts_relaxed": {"by the learned potential": 36, "by DFT": 9}, "in_ωB97X-D3(BJ)": {"parts": [{"part": "Fe", "count": 1, "Hirshfeld_charge_e": -0.12, "Hirshfeld_spin": 2.89}, {"part": "Br", "count": 2, "distances_Å": {"Fe–Br": 2.34}, "Hirshfeld_charge_e": -0.44, "Hirshfeld_spin": 0.06}], "angles_degrees": {"Br–Fe–Br": [180]}, "zero_point_energy_eV": 0.041, "harmonic_wavenumbers_cm⁻¹": "77 77 176 328", "atoms_Å": "Fe 0.000 0.000 0.000; Br 2.178 -0.183 0.834; Br -2.178 0.187 -0.834"}}], "notes_on_the_results": {"doubts": ["In the reference determinant of B2GP-PLYP-D3(BJ), FeBr2⁻ is a mixture of spins (⟨S²⟩ is 4.11, against 3.75 for a pure quartet), which makes B2GP-PLYP-D3(BJ) less sure.", "The methods disagree on the spin of FeBr: the quartet is lower in ωB97M-V, by up to 0.17 eV. The relaxed FeBr is taken as the sextet in every method.", "In the reference determinant of B2GP-PLYP-D3(BJ), FeBr2⁻ at the neutral's structure is a mixture of spins (⟨S²⟩ is 4.06, against 3.75 for a pure quartet), which makes B2GP-PLYP-D3(BJ) less sure."]}, "run_times": ["ωB97X-D3(BJ) relaxations of a neutral species, with its vibrations, and its single points in four functionals and with spin–orbit coupling, and its ions at that structure, its Hartree–Fock orbitals and its dipole in small fields, in PySCF, 3 runs (1 to 3 atoms): 18 to 544 s each on 4 vCPUs (AMD EPYC).", "CCSD(T) in a quadruple-zeta basis, in PySCF, 9 runs (2 to 3 atoms): 73 to 679 s each on 8 vCPUs (AMD EPYC, Intel Xeon).", "search over the ions' shapes, conformers and spins, with the learned potential OrbMol-v2 (3 atoms): 19 s on 4 vCPUs (AMD EPYC).", "ωB97X-D3(BJ) relaxations of a cation, with its vibrations, and its single points in four functionals and with spin–orbit coupling, in PySCF, 3 runs (1 to 3 atoms): 17 to 1,237 s each on 4 vCPUs (AMD EPYC).", "ωB97X-D3(BJ) relaxations of an anion, with its vibrations, and its single points in four functionals and with spin–orbit coupling, in PySCF, 3 runs (1 to 3 atoms): 22 to 775 s each on 4 vCPUs (AMD EPYC).", "CCSD(T) in a quadruple-zeta basis, in PySCF, 3 runs (1 atoms): 13 to 16 s each on 4 vCPUs (AMD EPYC)."]}